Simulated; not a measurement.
{"formula": "CaCd2NpO6", "space_group": "R3", "property": "Mössbauer parameters", "of": {"nucleus": "237Np"}, "method": {"name": "r²SCAN", "program": "dft", "known_error": "In our tests its isomer shifts missed 6 measured ones by 6 mm/s on average, of a range of 92."}, "notes": ["The parameters are for atoms at rest. They are calculated with harder PAW data than usual. Velocities are for the γ ray of 59.54 keV. They are calculated without the U, on the structure and in the magnetic order that r²SCAN+U gave. The coupling is eQVzz, for the ground level's tabulated quadrupole moment Q of +3886 mb (Stone, IAEA, INDC(NDS)-0833, 2021).", "The isomer shift is against NpAl₂, from the density at the nucleus by a straight line that is fitted to the measured shifts of 6 sites. So few sites, of which only one is in a metal, make the known error itself unsure. The one of Np(VI) was missed by 16 mm/s when it was left out of the fit. We haven't compared this nucleus's calculated couplings with measured ones.", "Spin–orbit coupling is left out, which can move the gradients at and beside Np. In our tests it moved some heavy elements' by next to nothing, and Bi's in Bi₂Se₃ by over half.", "The gradients are those of the magnetic state, whose order, uneven filling of the orbitals or slight distortion can give a site a gradient or an asymmetry that the structure's symmetry forbids.", "The line was fitted to shifts from −57 to +35 mm/s, so one outside that range may be further off.", "The remaining notes are on the crystal's structure and ground state.", "The ground state's moments on neptunium are the spins alone, without the orbital moments that spin–orbit coupling brings. The real moments on neptunium, and their order, may be quite different, or they may vanish.", "With spin–orbit coupling a gap in r²SCAN+U is usually too narrow, so it needn't be nearer the real one than the gap without.", "r²SCAN+U can choose the wrong magnetic order, or give one to a crystal that really has none."], "caution": "The crystal's structure or ground state is in some doubt; see the notes after the results.", "structure": {"cell": {"a": 5.696, "c": 15.1}, "sites": [["Ca", "3a", 0, 0, 0], ["Cd", "3a", 0, 0, 0.2145], ["Cd", "3a", 0, 0, 0.7217], ["Np", "3a", 0, 0, 0.5072], ["O", "9b", 0.0137, 0.7233, 0.5932], ["O", "9b", 0.0397, 0.339, 0.1016]], "relaxed_in": "r²SCAN+U (U = 1 eV on Np)", "starting_structure": "a calculated one from the Alexandria database"}, "values": {"sites": {"Np": {"isomer_shift_mm_per_s": -62, "quadrupole_coupling_mm_per_s": null}}}, "ground_state": {"method": "r²SCAN+U", "program": "dft", "energy_above_hull_meV_per_atom": 34, "magnetic_order": "ferromagnetic", "kind_of_order_is_decided_in_this_method": false}, "notes_on_the_results": {"notes": ["At Np the calculation gives a quadrupole coupling eQVzz of −2.49 mm/s, from Vzz = −1.27 along c and η = 0, with Vzz in 10²¹ V/m².", "No quadrupole coupling is given as a value, since the f shell may be partly filled, and this calculation can't be relied on for which of its orbitals are filled.", "No hyperfine field is given, since at Np it usually comes mostly from the 5f electrons' orbital moment, which needs spin–orbit coupling.", "The remaining notes are on the crystal's structure and ground state.", "The magnetic order is undecided, since the lowest states are too close to rank with confidence.", "The electrons with a U may settle in several states, and this is the lowest that a search found in this cell."]}, "run_times": {"this_property": ["r²SCAN single point (10 atoms, 4×4×4 k-mesh, spin-polarised): 26 s on 4 vCPUs (Intel Xeon).", "r²SCAN single point (10 atoms, 320 k-points, spin-polarised): 24 s on 16 vCPUs (Intel Xeon).", "r²SCAN single point with electric field gradients (10 atoms, 320 k-points, spin-polarised, 800 eV cutoff): 27 s on 16 vCPUs (Intel Xeon).", "Together these used 15 vCPU-minutes."]}}